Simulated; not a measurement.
{"formula": "Ni2Cu", "space_group": "P-3m1", "property": "orbital make-up of the electronic states", "method": {"name": "r²SCAN, with Löwdin's projections of the states", "program": "our DFT code", "known_error": "In our tests on 61 crystals, our DFT code and VASP agreed within 0.05 eV on a centre and 1 point on a share nine times in ten, but another choice of orbitals often changes a share by 10 to 60% of itself, and typically moves a centre by 0.1 eV, or by 0.3 for an early metal's d and 0.7 for a metal's p."}, "notes": ["Our DFT code projects the states on free atoms' orbitals, made orthogonal by Löwdin's method, and our own script averages over energy, so counts and shares are approximate.", "A shell's centre is the mean energy of the middle 80% of its filled states, over all its element's atoms, and its marks are the means around their 10% and 90% points. Its count includes its share of the bonds, so a formally empty shell has one too.", "Energies are from the Fermi level, and states are counted down to −12 eV. A shell may have gaps between its marks, so its centre is a mean and needn't be a level. Weight in a distant band can pull a mark far out, and the centre too.", "Densities of states are of both spins, and are converged to about 5%, except beside narrow peaks and in dips. Those at the Fermi level are averaged over about 0.1 eV, so beside a steep edge they take in its tail.", "The rest of the states lies in shells that aren't named, such as most elements' outer s, or in no orbital, as between the atoms. Most metals' empty p shells aren't projected on, so their neighbours' counts and shares take in part of that weight.", "The remaining notes are on the crystal's structure and ground state.", "r²SCAN can give a metal moments that are too large, or that the real one lacks, and can choose the wrong order."], "structure": {"cell": {"a": 2.474, "c": 6.104}, "sites": [["Ni", "2d", "1/3", "2/3", 0.3376], ["Cu", "1a", 0, 0, 0]], "relaxed_in": "r²SCAN", "starting_structure": "a calculated one from the Alexandria database"}, "values": {"filled_shells": {"Ni 3d": {"electrons_per_atom": 8.8, "centre_eV": -2.15, "lower_mark_eV": -4.2, "upper_mark_eV": -0.6}, "Cu 3d": {"electrons_per_atom": 9.8, "centre_eV": -3.06, "lower_mark_eV": -4.6, "upper_mark_eV": -1.5}}, "states_at_the_fermi_level_per_eV_per_atom": 1.13, "mean_states_per_eV_per_atom_in_ranges_from_the_fermi_level": {"−1.5 to 0 eV": 1.71, "−0.3 to 0 eV": 0.98, "0 to 0.3 eV": 1.09, "0 to 1.5 eV": 0.52}, "shares_at_the_fermi_level_percent": {"Ni 3d": 85, "Cu 3d": 5, "the rest": 9}, "states_at_the_fermi_level_per_eV_per_atom_of_its_element": {"Ni 3d": 1.45, "Cu 3d": 0.18}}, "ground_state": {"method": "r²SCAN", "program": "our DFT code", "energy_above_hull_meV_per_atom": 37, "magnetic_order": "ferromagnetic"}, "notes_on_the_results": {"notes": ["Within 1.5 eV of the Fermi level the density of states, per eV and atom and averaged over about 0.1 eV, is highest (2.69) at −1.20 eV. Within 1.5 eV of the Fermi level it is lowest (0.29) at the upper end of that range."]}, "run_times": {"this_property": ["Our DFT code, r²SCAN single point with density of states (3 atoms, 1,536 k-points, 9,900-point k-mesh for the density of states, spin-polarised): 56 s on 4 vCPUs (AMD EPYC)."]}}